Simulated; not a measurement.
{"what": "The least recoil energy that knocks Ti off a surface, as in sputtering and in the ion step of plasma atomic layer etching", "surface": "bare TiN(100), then modified (N replaced by 3 F: 1 in the cell, or 1.4 per nm²)", "kick": "It's given to the Ti atom, along the outward normal.", "series": "Other records change the material, its ending, the modifier, its coverage, the kicked atoms or the angle.", "method": "Born–Oppenheimer molecular dynamics in plane-wave PAW DFT, with r²SCAN in VASP, a cutoff of 400 eV and no dipole correction. It has a shifted 2×2 mesh, Gaussian smearing of 0.2 eV, whose free energy it follows, and the PAW files F, N and Ti_pv.", "search": "The kicked atoms are given one common velocity, and the rest start still, at 0 K. Velocity Verlet moves them on VASP's forces, with no thermostat and a time step that keeps each move under about 0.1 Å. As bonds stretch, the electrons are solved again from spin-polarised starts, and a lower state is taken. A trial near the threshold then goes back to about where that state became the lower. The energy that it still gains is added to the outward motion of the kicked atoms and their ligands. A trial ends once the leading atom has turned back, or has come clear, with whatever it carries, by 2.5 Å more than the covalent radii's sum and at least 4 Å, or by 0.8 Å less once it's over the whole slab and pulled by under 0.2 eV/Å. One that does neither in 1.6 ps or 700 steps, or that nears the slab's next image, counts as not leaving. One that is clear counts as leaving if it has energy to spare. That is its kinetic energy along the normal, less the binding that remains and the numerical drift of the total energy, of which a hot molecule, or one with atoms that weren't kicked, is charged only its rise's share. The binding comes from the slab and the fragment calculated apart, each neutral and as it stands. Kicks are tried until one that takes it off and one that doesn't lie within 6%. That assumes that a stronger kick never does less, which can fail where the atom runs into others or can take them with it. Where that seemed likely, a weaker kick was tried too.", "limits": "This is one site and one direction, and counts only the first flight. What leaves is taken to be neutral, and the electrons stay in their lowest state that was found. Their total spin is free to change, which a real flight may be too quick for, and would then cost more. There are no vibrations, which would spread the threshold, and no spin–orbit coupling, which would lower it for a heavy open-shell atom. It isn't the ion energy at which sputtering begins, since an ion passes on only part of its energy, and that has to be turned outwards.", "check_against_measurements": "Three thresholds in r²SCAN were checked against electron-beam damage. A threshold's largest part is the energy to free an atom, which was checked by 24 elements' cohesive energies, without zero-point or spin–orbit terms. In r²SCAN those are a mean of 0.36 eV (6%) off, and the differences between elements 0.51 eV (25%), of which 94% have the right sign. The three thresholds meet the marks that were set beforehand, and those differences miss theirs, of 20%. Neither check has a surface of this sort, so it's unchecked.", "slab": "Ti₃₂F₃N₃₁, over 71 Å². The slab was cut from the bulk crystal, with 4 atomic layers. The lowest 2 are held at the bulk's places. The modified layer is the lowest, in r²SCAN+rVV10 in our DFT code, of those that learned potentials proposed after 5,256 trial structures. A plasma leaves a layer that is less ordered, and often thicker. Its lattice is r²SCAN+rVV10's, from our DFT code. Its free atoms were relaxed in r²SCAN in VASP, to a largest force of 0.04 eV/Å.", "threshold_in_r²SCAN": {"eV": 8.99, "between_eV": [8.754, 9.235], "found": "where the spare energy vanishes, by interpolation", "the_Ti_leaves_just_above_it_as": "Ti", "ratio_to_the_frozen_removal_energy": 1.07}, "the_kicked_atoms": {"about": "In r²SCAN, before the kick. Bonds are judged by distance, up to 1.25 times the covalent radii's sum, but none is counted between a compound's cations, and only one for an H on a non-metal. Bader's charges scatter by about 0.1 e between like atoms.", "kicked_mass_Da": 47.9, "depth_of_the_Ti_under_the_highest_atom_Å": 2.04, "bonds_to_the_rest_Å": {"Ti–N": [1.94, 2.04, 2.1, 2.1], "Ti–F": [2.3]}, "Bader_charges_e": {"the_kicked_Ti": 1.74, "mean_of_the_atoms_that_hold_it": {"F": -0.86, "N": -1.72}}}, "frozen_removal_energy": {"about": "The energy to take the kicked atoms far away with every atom frozen, theirs and the slab's, as single points on the r²SCAN structure. The slab and the free atoms are each neutral, and each the lowest that a few starting spins led to. The other methods start from r²SCAN's electronic states, and only rVV10 has long-range dispersion. Nothing relaxes, so it's more than a desorption energy.", "eV": {"r²SCAN": 8.38, "r²SCAN+rVV10": 8.68, "PBEsol": 9.84, "RPBE": 7.91}, "the_methods": "agree that it costs energy", "spread_eV": 1.93, "spread_%_of_r²SCAN's": 23.0, "moments_in_r²SCAN_μB": {"free Ti": 4, "the slab that is left": 0.05}, "note": "That is r²SCAN's lowest state of the free atom, but the real one's has 2 unpaired electrons, by ASE's table."}, "trials_in_r²SCAN": [{"kick_eV": 8.754, "outcome": "Ti comes clear, but would fall back", "after_fs": 228, "steps_calculated": 96, "highest_rise_Å": 5.14, "kinetic_energy_along_the_normal_eV": 0.11, "binding_that_remains_eV": 0.36, "spare_eV": -0.26, "gained_by_changes_of_spin_state_eV": 0.1, "drift_of_the_total_energy_%_of_the_kick": 0.2}, {"kick_eV": 9.235, "outcome": "Ti leaves", "after_fs": 183, "steps_calculated": 80, "highest_rise_Å": 5.37, "kinetic_energy_along_the_normal_eV": 0.59, "binding_that_remains_eV": 0.31, "spare_eV": 0.26, "gained_by_changes_of_spin_state_eV": 0.09, "drift_of_the_total_energy_%_of_the_kick": 0.3}, {"kick_eV": 12.03, "outcome": "Ti leaves", "after_fs": 112, "steps_calculated": 61, "highest_rise_Å": 5.37, "kinetic_energy_along_the_normal_eV": 3.59, "binding_that_remains_eV": 0.29, "spare_eV": 3.27, "gained_by_changes_of_spin_state_eV": 0.13, "drift_of_the_total_energy_%_of_the_kick": 0.2}], "the_slowest_flight_that_left": {"about": "In r²SCAN, after the kick of 9.235 eV. The rise, the kinetic energy and the pull are along the normal, for the centre of mass of the kicked atoms with any ligands that hung on them, less any that have broken away. Their moment is that within the PAW spheres, which hold only part of it.", "columns": ["fs", "rise_Å", "kinetic_energy_eV", "the_cell's_potential_energy_eV", "pull_back_eV_per_Å", "moment_μB"], "rows": [[8.86, 0.53, 8.07, 1.15, 3.14, 0.0], [18.52, 1.06, 7.06, 2.06, 2.65, 1.29], [27.3, 1.51, 5.69, 3.27, 3.4, 1.63], [39.45, 2.04, 3.93, 4.85, 2.96, 1.97], [54.19, 2.57, 2.65, 5.83, 1.83, 2.18], [68.17, 3.0, 2.13, 6.35, 1.0, 2.31], [87.82, 3.54, 1.62, 7.03, 0.92, 2.36], [107.47, 4.01, 1.2, 7.22, 0.87, 2.37], [132.73, 4.52, 0.86, 7.58, 0.47, 2.44], [160.8, 5.01, 0.68, 7.5, 0.18, 2.45]], "hardest_pull_eV_per_Å": 3.44, "at_a_rise_of_Å": 1.6, "as_Ti_comes_clear": {"angle_from_the_normal_deg": 27, "kinetic_energy_of_its_sideways_motion_eV": 0.15, "kinetic_energy_of_the_slab_eV": 1.0, "largest_move_of_an_atom_of_the_slab_Å": 0.25}}, "least_energy_of_a_particle_that_could_give_the_kick": {"about": "By the kinematics of one elastic head-on collision, from the r²SCAN threshold. They hold only for one direct hit from behind the atom, as by an electron that has crossed a thin foil, and aren't thresholds for a plasma's ions.", "an_ion_eV": {"He": 31.6, "Ne": 10.8, "Ar": 9.07, "Kr": 9.72, "Xe": 11.5}, "an_electron_keV": 168.0}, "tests_of_the_method": {"The frozen removal energy in r²SCAN on a shifted 4×4 mesh": {"eV": 8.5, "difference_eV": 0.12, "difference_%": 1.4}}, "structure": {"about": "In Å, with atoms counted from 0.", "cell": [[8.449, 0.0, 0.0], [0.0, 8.449, 0.0], [0.0, 0.0, 22.3]], "symbols": ["Ti", "Ti", "Ti", "Ti", "Ti", "Ti", "Ti", "Ti", "N", "N", "N", "N", "N", "N", "N", "N", "Ti", "Ti", "Ti", "Ti", "Ti", "Ti", "Ti", "Ti", "N", "N", "N", "N", "N", "N", "N", "N", "Ti", "Ti", "Ti", "Ti", "Ti", "Ti", "Ti", "Ti", "N", "N", "N", "N", "N", "N", "N", "N", "Ti", "Ti", "Ti", "Ti", "Ti", "Ti", "Ti", "Ti", "N", "N", "N", "N", "N", "N", "N", "F", "F", "F"], "positions": [[2.112, 4.224, 2.0], [4.224, 6.336, 2.0], [2.112, 0.0, 2.0], [4.224, 2.112, 2.0], [6.336, 4.224, 2.0], [0.0, 6.336, 2.0], [6.336, 0.0, 2.0], [0.0, 2.112, 2.0], [4.224, 4.224, 2.0], [6.336, 6.336, 2.0], [4.224, 0.0, 2.0], [6.336, 2.112, 2.0], [0.0, 4.224, 2.0], [2.112, 6.336, 2.0], [0.0, 0.0, 2.0], [2.112, 2.112, 2.0], [4.224, 4.224, 4.112], [6.336, 6.336, 4.112], [4.224, 0.0, 4.112], [6.336, 2.112, 4.112], [0.0, 4.224, 4.112], [2.112, 6.336, 4.112], [0.0, 0.0, 4.112], [2.112, 2.112, 4.112], [6.336, 4.224, 4.112], [0.0, 6.336, 4.112], [6.336, 0.0, 4.112], [0.0, 2.112, 4.112], [2.112, 4.224, 4.112], [4.224, 6.336, 4.112], [2.112, 0.0, 4.112], [4.224, 2.112, 4.112], [6.388, 4.246, 6.275], [0.0, 6.337, 6.084], [6.388, -0.022, 6.275], [0.0, 2.112, 6.284], [2.061, 4.246, 6.275], [4.224, 6.337, 6.34], [2.061, -0.022, 6.275], [4.224, 2.112, 6.254], [0.0, 4.245, 6.328], [2.091, 6.337, 6.286], [0.0, -0.02, 6.328], [2.12, 2.112, 6.253], [4.224, 4.215, 6.262], [6.358, 6.337, 6.287], [4.224, 0.01, 6.262], [6.329, 2.112, 6.253], [0.0, 4.045, 8.563], [2.298, 6.337, 8.314], [0.0, 0.179, 8.563], [2.138, 2.112, 8.279], [4.224, 4.195, 8.273], [6.151, 6.337, 8.314], [4.224, 0.029, 8.273], [6.311, 2.112, 8.279], [2.111, 4.242, 8.4], [4.224, 6.337, 8.522], [2.111, -0.018, 8.4], [4.224, 2.112, 8.416], [6.338, 4.242, 8.399], [6.338, -0.018, 8.399], [0.0, 2.112, 8.487], [-0.002, -0.236, 10.349], [0.0, 6.337, 8.338], [-0.002, 4.461, 10.349]], "held_atoms": [0, 1, 2, 3, 4, 5, 6, 7, 8, 9, 10, 11, 12, 13, 14, 15, 16, 17, 18, 19, 20, 21, 22, 23, 24, 25, 26, 27, 28, 29, 30, 31], "kicked_atoms": [49], "direction_of_the_kick": [0, 0, 1], "moves_of_over_0.2_Å_by_the_end_of_the_trial_at_9.235_eV": {"N 41": [0.09, 0.0, -0.22], "Ti 48": [0.21, 0.05, 0.07], "Ti 49": [-0.48, 0.0, 5.37], "Ti 50": [0.21, -0.05, 0.07], "N 57": [0.06, 0.0, -0.24]}}, "run_times": ["r²SCAN relaxation in VASP (66 atoms): 1,755 s on 32 vCPUs (Intel Xeon).", "single point in VASP (r²SCAN), 7 runs (65 to 66 atoms): 452 to 751 s each on 32 vCPUs (AMD EPYC, Intel Xeon).", "single points of a free atom or molecule in VASP, in several spin states (r²SCAN) (1 atoms): 1,972 s on 16 vCPUs (AMD EPYC).", "a leg of a r²SCAN trajectory in VASP, 12 runs (66 atoms): 1,904 to 5,560 s each on 32 vCPUs (AMD EPYC, Intel Xeon).", "single points in VASP (r²SCAN, r²SCAN+rVV10, PBEsol, RPBE), 2 runs (65 to 66 atoms): 309 to 388 s each on 32 vCPUs (AMD EPYC).", "single points of a free atom or molecule in VASP, in several spin states (r²SCAN, r²SCAN+rVV10, PBEsol, RPBE) (1 atoms): 1,097 s on 16 vCPUs (AMD EPYC).", "r²SCAN single point in VASP, with Bader's charges by critic2 (66 atoms): 209 s on 32 vCPUs (Intel Xeon)."]}